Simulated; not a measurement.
{"material": "amorphous Y₀.₈Zn₀.₂O₁.₄ on GaN", "family": "amorphous insulators on GaN and silicon carbide", "design": {"channel": "GaN", "host": "Y", "guest": "Zn", "share": 0.2, "nitrogen": 0}, "what": "one cell of amorphous Y₀.₈Zn₀.₂O₁.₄", "formula": "Y36Zn9O63", "method": "Quenched from the melt with the learned potential PET-MAD, which also gave the vibrations, and relaxed with its cell in r²SCAN (our DFT code). The gap with vibrations is from one snapshot, so its difference from the gap at rest is noisy. A gap is at Γ. It passes over one filled level for every 20 anions, and up to as many empty ones that are spread over fewer than ten atoms. The optical permittivity is from r²SCAN in VASP.", "check_against_measurements": {"summary": "Barriers for holes were compared with 18 photoemission values from three groups, mostly of simple oxides on GaN. A change of insulator within one group's values was 0.63 eV off, against 1.03 eV for predicting no change, but among the metal oxides alone it was hardly better than predicting no change. Barriers for electrons failed the same check (1.6 eV off, no better than no change), and oxynitrides, the interface's own dipole and the other properties are unchecked.", "properties": {"barrier for holes": {"bar": "missed, with an error in a change of 0.63 eV, where 0.5 was allowed and predicting no change gives 1.03", "least_change_taken_as_resolved": "0.65 eV"}}, "failed": {"barrier for electrons": "an error in a change of 1.63 eV, against a bar of 0.50 and 1.60 for predicting no change"}}, "known_limit": "Against 12 measured cases on GaN and SiC, ten of this method's conduction edges were within about 0.8 eV, as often high as low. MgO's was about 3 eV too low, and that of an oxide of Al and Ti 1.5 eV too high. So a change in the barrier for electrons between insulators was no better than predicting none.", "caveats": ["By our own rule, a cell is partly crystallised if its cations' strongest Bragg peak is over half a perfect crystal's. Glassy ones have 0.15 to 0.4 of it, and some lie between.", "The hybrid's gaps of these glasses can miss those of real films by about 2 eV either way. Silica's is 9.9 eV against a measured 8.9 (Afanas'ev and Stesmans, 2000), and MgO's barriers on GaN are 2.3 eV for holes and 0.1 for electrons, against a measured 1.2 and 2.8 (Supardan and colleagues, 2019)."], "quench_ps": 13.8, "partly_crystallised": false, "density_g_cm3": 4.983, "optical_permittivity_zz": 3.787, "gap_ev": {"r2scan": 3.458, "hse06": 4.528, "dielectric_dependent_pbe0": 5.39, "dielectric_dependent_pbe0_with_vibrations": 4.878}, "cations": {"Y": {"anions_around": 6.167, "median_bond_angstrom": 2.289}, "Zn": {"anions_around": 3.889, "median_bond_angstrom": 1.976}}, "largest_force_left_ev_angstrom": 0.024, "structure_from_learned_potential": {"lattice_angstrom": [[11.704, 0.0, 0.0], [0.0, 11.704, 0.0], [0.0, 0.0, 11.704]], "sites_fractional": [["O", 0.0788, 0.4974, 0.9132], ["O", 0.4468, 0.3078, 0.2206], ["O", 0.6651, 0.3542, 0.15], ["Zn", 0.5225, 0.4573, 0.2391], ["O", 0.1846, 0.8437, 0.3247], ["O", 0.2872, 0.5873, 0.3611], ["Y", 0.8283, 0.9818, 0.1608], ["Y", 0.0977, 0.1492, 0.598], ["Y", 0.874, 0.7001, 0.1304], ["O", 0.4787, 0.4885, 0.6122], ["Y", 0.3197, 0.6614, 0.1903], ["O", 0.4863, 0.2837, 0.4477], ["O", 0.4941, 0.4939, 0.837], ["Y", 0.9947, 0.8616, 0.4211], ["Y", 0.4626, 0.1275, 0.5533], ["O", 0.9198, 0.5129, 0.3967], ["Y", 0.3638, 0.4763, 0.9715], ["Zn", 0.3362, 0.2833, 0.3808], ["O", 0.1984, 0.064, 0.7459], ["O", 0.3662, 0.0445, 0.9875], ["Y", 0.5113, 0.8541, 0.6126], ["Y", 0.302, 0.1846, 0.8563], ["Y", 0.793, 0.1431, 0.4775], ["Zn", 0.8585, 0.0152, 0.746], ["O", 0.9268, 0.4895, 0.7244], ["O", 0.21, 0.6094, 0.7484], ["Y", 0.5912, 0.7026, 0.1057], ["O", 0.9029, 0.5145, 0.1022], ["O", 0.4025, 0.9529, 0.4845], ["O", 0.8838, 0.1553, 0.1114], ["Y", 0.7701, 0.2733, 0.0064], ["O", 0.7328, 0.5454, 0.5751], ["O", 0.8276, 0.1537, 0.8449], ["O", 0.7335, 0.2997, 0.3777], ["Y", 0.8158, 0.4408, 0.2558], ["O", 0.8909, 0.0372, 0.3416], ["Y", 0.0076, 0.1729, 0.2703], ["O", 0.4065, 0.0784, 0.2734], ["O", 0.232, 0.788, 0.0762], ["Y", 0.8645, 0.3023, 0.73], ["O", 0.6022, 0.1909, 0.9707], ["O", 0.2069, 0.3021, 0.2817], ["O", 0.5239, 0.8297, 0.9801], ["Y", 0.2558, 0.017, 0.3875], ["Y", 0.5881, 0.2037, 0.2904], ["Y", 0.6962, 0.8148, 0.8688], ["Y", 0.1205, 0.4336, 0.7468], ["O", 0.6181, 0.082, 0.43], ["O", 0.3525, 0.6978, 0.5549], ["O", 0.8642, 0.8665, 0.7921], ["Y", 0.399, 0.6424, 0.7432], ["O", 0.0957, 0.7412, 0.5442], ["Y", 0.3428, 0.8578, 0.9302], ["Y", 0.1135, 0.9019, 0.1498], ["O", 0.1468, 0.8397, 0.8528], ["O", 0.9904, 0.9734, 0.0217], ["O", 0.7076, 0.2569, 0.6262], ["Zn", 0.1963, 0.6161, 0.5861], ["O", 0.7279, 0.6314, 0.9171], ["O", 0.5852, 0.7213, 0.7327], ["O", 0.729, 0.6277, 0.2336], ["O", 0.3486, 0.664, 0.9215], ["Y", 0.0765, 0.4006, 0.0752], ["Y", 0.5297, 0.9319, 0.3313], ["O", 0.2725, 0.1723, 0.4994], ["O", 0.8619, 0.7482, 0.4747], ["O", 0.6577, 0.9931, 0.8819], ["O", 0.1076, 0.4818, 0.5583], ["O", 0.155, 0.2242, 0.0188], ["Zn", 0.9857, 0.856, 0.9011], ["O", 0.0493, 0.2573, 0.7473], ["Y", 0.8899, 0.5236, 0.9126], ["Y", 0.5536, 0.0128, 0.0287], ["O", 0.9819, 0.3514, 0.2333], ["O", 0.9405, 0.3286, 0.9558], ["Zn", 0.2497, 0.7411, 0.4281], ["O", 0.7466, 0.8276, 0.0745], ["O", 0.4674, 0.5549, 0.1186], ["O", 0.6439, 0.0344, 0.1942], ["Zn", 0.4303, 0.3766, 0.7244], ["Y", 0.6295, 0.1461, 0.783], ["O", 0.9725, 0.7038, 0.9715], ["O", 0.3776, 0.2928, 0.0042], ["Y", 0.2992, 0.188, 0.1477], ["O", 0.1573, 0.0662, 0.2267], ["Y", 0.6569, 0.5429, 0.7646], ["O", 0.5749, 0.0182, 0.6594], ["O", 0.7438, 0.3913, 0.8503], ["O", 0.4532, 0.2124, 0.7322], ["O", 0.2848, 0.3699, 0.8063], ["O", 0.5636, 0.5243, 0.3821], ["Y", 0.9318, 0.5946, 0.562], ["Y", 0.0043, 0.1504, 0.94], ["Y", 0.1561, 0.6625, 0.9338], ["Y", 0.6268, 0.3941, 0.5137], ["O", 0.2183, 0.534, 0.088], ["Y", 0.7018, 0.6672, 0.4213], ["O", 0.0089, 0.2426, 0.449], ["Zn", 0.4209, 0.5651, 0.4657], ["O", 0.5973, 0.8083, 0.4531], ["O", 0.364, 0.8418, 0.7422], ["O", 0.9041, 0.1015, 0.6208], ["Zn", 0.5271, 0.3024, 0.0626], ["Y", 0.0801, 0.4069, 0.3898], ["O", 0.1166, 0.978, 0.5196], ["Y", 0.192, 0.884, 0.6806], ["O", 0.9559, 0.8362, 0.2294], ["O", 0.4737, 0.7831, 0.2221]]}, "structure_after_r2scan": {"lattice_angstrom": [[11.577, -0.053, 0.039], [-0.053, 11.79, -0.047], [0.039, -0.047, 11.713]], "sites_fractional": [["O", 0.0783, 0.4972, 0.9125], ["O", 0.4464, 0.3049, 0.221], ["O", 0.6655, 0.3573, 0.1507], ["Zn", 0.5225, 0.4555, 0.237], ["O", 0.1858, 0.8425, 0.3233], ["O", 0.2833, 0.5869, 0.3593], ["Y", 0.8304, 0.9819, 0.1615], ["Y", 0.0962, 0.1485, 0.5975], ["Y", 0.8747, 0.7007, 0.1306], ["O", 0.4754, 0.4868, 0.6095], ["Y", 0.3192, 0.6622, 0.1901], ["O", 0.4877, 0.2814, 0.4472], ["O", 0.4944, 0.4954, 0.8333], ["Y", 0.9938, 0.862, 0.4209], ["Y", 0.4645, 0.1278, 0.5542], ["O", 0.9219, 0.5133, 0.3965], ["Y", 0.3637, 0.478, 0.9692], ["Zn", 0.337, 0.2798, 0.3805], ["O", 0.1966, 0.0644, 0.7459], ["O", 0.3637, 0.0453, 0.9888], ["Y", 0.5142, 0.8555, 0.612], ["Y", 0.2994, 0.1863, 0.8574], ["Y", 0.7959, 0.1466, 0.4771], ["Zn", 0.8541, 0.0153, 0.7461], ["O", 0.9236, 0.4904, 0.7255], ["O", 0.2108, 0.6071, 0.7488], ["Y", 0.5917, 0.7021, 0.1056], ["O", 0.906, 0.5156, 0.1034], ["O", 0.4034, 0.9537, 0.4861], ["O", 0.8843, 0.1554, 0.1103], ["Y", 0.7691, 0.273, 0.009], ["O", 0.7323, 0.546, 0.5738], ["O", 0.8251, 0.1547, 0.8458], ["O", 0.7352, 0.301, 0.377], ["Y", 0.817, 0.4429, 0.2565], ["O", 0.8928, 0.0388, 0.3402], ["Y", 0.0103, 0.1756, 0.2695], ["O", 0.4081, 0.0769, 0.2723], ["O", 0.233, 0.7872, 0.0746], ["Y", 0.8633, 0.3029, 0.7327], ["O", 0.6001, 0.1889, 0.9749], ["O", 0.2055, 0.297, 0.2833], ["O", 0.5237, 0.8303, 0.9829], ["Y", 0.2564, 0.0153, 0.3875], ["Y", 0.5894, 0.2023, 0.2905], ["Y", 0.6948, 0.8147, 0.8711], ["Y", 0.12, 0.4339, 0.7454], ["O", 0.6191, 0.0836, 0.4299], ["O", 0.3555, 0.6962, 0.5526], ["O", 0.8633, 0.8682, 0.7928], ["Y", 0.4012, 0.6429, 0.7406], ["O", 0.099, 0.7427, 0.5441], ["Y", 0.3428, 0.8581, 0.9278], ["Y", 0.1157, 0.9019, 0.1492], ["O", 0.1484, 0.8378, 0.8503], ["O", 0.9919, 0.9731, 0.0225], ["O", 0.7067, 0.259, 0.6266], ["Zn", 0.1972, 0.6169, 0.5876], ["O", 0.7265, 0.6325, 0.9192], ["O", 0.5878, 0.7218, 0.7319], ["O", 0.7294, 0.6287, 0.234], ["O", 0.3512, 0.6649, 0.9196], ["Y", 0.0766, 0.401, 0.0737], ["Y", 0.5316, 0.9321, 0.3321], ["O", 0.2723, 0.1701, 0.499], ["O", 0.8627, 0.7457, 0.4752], ["O", 0.6555, 0.9924, 0.8824], ["O", 0.1064, 0.4829, 0.5584], ["O", 0.1534, 0.2233, 0.0199], ["Zn", 0.9862, 0.8559, 0.901], ["O", 0.0489, 0.2586, 0.7455], ["Y", 0.8885, 0.5231, 0.9149], ["Y", 0.5522, 0.0121, 0.0317], ["O", 0.9828, 0.3527, 0.2335], ["O", 0.9404, 0.3279, 0.9549], ["Zn", 0.2465, 0.7388, 0.4285], ["O", 0.7474, 0.8274, 0.076], ["O", 0.4671, 0.5541, 0.1187], ["O", 0.6455, 0.0338, 0.1951], ["Zn", 0.4292, 0.3763, 0.7235], ["Y", 0.6276, 0.1457, 0.7854], ["O", 0.9716, 0.7045, 0.9703], ["O", 0.3755, 0.2962, 0.0045], ["Y", 0.2995, 0.1853, 0.1465], ["O", 0.1579, 0.0647, 0.2275], ["Y", 0.6599, 0.5433, 0.7646], ["O", 0.5766, 0.0198, 0.659], ["O", 0.7416, 0.3916, 0.8545], ["O", 0.4524, 0.2126, 0.7327], ["O", 0.2828, 0.369, 0.8074], ["O", 0.5635, 0.5217, 0.3811], ["Y", 0.9314, 0.5938, 0.5616], ["Y", 0.002, 0.1489, 0.9411], ["Y", 0.1563, 0.6624, 0.9324], ["Y", 0.6266, 0.394, 0.5133], ["O", 0.2173, 0.5364, 0.0865], ["Y", 0.7, 0.6668, 0.4214], ["O", 0.0068, 0.2433, 0.4496], ["Zn", 0.4181, 0.562, 0.4637], ["O", 0.6015, 0.8115, 0.4521], ["O", 0.3656, 0.8415, 0.7401], ["O", 0.9025, 0.101, 0.6216], ["Zn", 0.5258, 0.3037, 0.0636], ["Y", 0.082, 0.407, 0.3901], ["O", 0.1151, 0.9777, 0.5194], ["Y", 0.1928, 0.8859, 0.679], ["O", 0.9563, 0.8367, 0.2297], ["O", 0.4748, 0.782, 0.224]]}, "run_times": ["r²SCAN and HSE06 on the channel's crystal in our DFT code (4 atoms): 11 s on 16 vCPUs (Intel Xeon).", "melt, quench and vibrations of the glass with PET-MAD, 6 runs (108 atoms): 1,676 to 2,705 s each on 4 vCPUs (AMD EPYC).", "r²SCAN relaxation of the glass in our DFT code, 6 runs (108 atoms): 111 to 340 s each on 16 vCPUs (Intel Xeon).", "levels of the glass in our DFT code, once with HSE06 and twice with dielectric-dependent PBE0, 6 runs (108 atoms): 413 to 805 s each on 16 vCPUs (Intel Xeon).", "melt and quench of the insulator on the channel with PET-MAD, 10 runs (285 atoms): 758 to 1,518 s each on 16 vCPUs (AMD EPYC, Intel Xeon).", "r²SCAN relaxation of the stack in our DFT code, 10 runs (375 atoms): 410 to 1,072 s each on 16 vCPUs (Intel Xeon)."]}